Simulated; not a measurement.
{"fragment": "SiH3SiH2SiH2", "formula": "Si3H7", "face": "tetragonal WSi₂(112)", "about": "Part of a network of reactions for the thermal atomic layer deposition of WSi2 on itself. The slab was cut from the crystal at rev-vdW-DF2's lattice (a = 3.226, c = 7.858 Å), and is 8.4 Å thick, with its lowest 57% of atoms held and Si outermost. In rev-vdW-DF2 it had the lowest surface energy of 19 endings of 9 low-index faces that aren't polar, each in its smallest cell, at chemical potentials midway between those of the film's equilibria with its two neighbouring solids. In rev-vdW-DF2's tests of this slab with Cl, CO and an adatom, a finer k-mesh than the energies' moved an energy of adsorption by up to 0.005 eV (0.3%), a wider cell (where the site was the same) by 0.04 eV (2.4%), and more held layers by 0.09 eV (5.5%), where the percentages are of those energies' mean size. Its outer atoms shift off their symmetric places, in patterns that lie within 0.02 eV a cell of one another. The film is taken to be this form of the crystal, though it may grow in another, or be amorphous.", "method": "Plane-wave PAW DFT. rev-vdW-DF2 made the structures and vibrations, from starts that learned potentials proposed, and r²SCAN+rVV10, optB88-vdW and RPBE are single points on those structures. optB88-vdW is close kin to rev-vdW-DF2, so their agreement shows little, and RPBE has no dispersion, so it binds large fragments too weakly. A star marks what is adsorbed. Each fragment is alone in its cell on a clean face, where a film that grows is crowded and rough. Energies are electronic, with no zero-point energy unless they say so. The slab is W24Si60, with its lowest 48 atoms held, in a cell of 1.24 nm² by 27.5 Å, with a dipole correction. Its k-mesh is 2×2 shifted for structures and 3×3 for energies, which are extrapolated from a Gaussian smearing of 0.2 eV. Each energy had a search for lower electronic states. rev-vdW-DF2's also tested for a magnet, and the other methods have spin only where it found one. Free molecules and solids were relaxed in rev-vdW-DF2 too, in cells and meshes of their own, and each method has one cutoff for them and the slab. Atoms count as bonded within 1.22 times the sum of their covalent radii plus 0.1 Å, and hollows of different stacking aren't told apart. Wavenumbers are with the slab held still, so by the reduced mass the stretch of a bond to one of its atoms is too low, by up to about half where that atom is much the lighter.", "search": "The learned potential PET-MAD relaxed 112 starts, which were made by docking it at random sites. It then tried 64 changes to the lowest. Another learned potential relaxed 144 more starts. DFT relaxed 5 of the proposed structures.", "known_errors": ["Against 9 binding energies of H, O and small molecules on Ru, Rh and Ir, derived from measurements, the mean absolute error was 0.33 eV (29% of the mean size) in rev-vdW-DF2, 0.49 (43%) in r²SCAN+rVV10, 0.33 (29%) in optB88-vdW and 0.29 (25%) in RPBE. In rev-vdW-DF2, all of them were too strong. RPBE's error is mostly that of NH₃ and two alkanes, which it binds too weakly or not at all. In rev-vdW-DF2, 7 differences between them of over 0.2 eV (0.61 on average) were 25% off, and 100% had the right sign. So rev-vdW-DF2 missed our pass mark (0.2 eV and 25%, with differences under 50% off and 85% right in sign). Trends between faces are barely tested. No measured case had a halogen, a precursor or a large ligand, or was on Mo or a compound.", "A random 75 early fragments were searched again, about three times as hard and from another seed. In rev-vdW-DF2 that found a state over 0.1 eV lower (3% of a mean formation energy) in 6 of them, by at most 0.8 eV. The larger ones among them had had about 50 to 65 starts on PET-MAD, where later ones have 112."], "first_starts_that_became_something_else_on_PET-MAD": {"SiH3SiH2SiH* + H*": 11, "SiH3SiH2* + SiH2*": 6}, "formation_energy_eV": {"reaction": "3 SiH4(g) → SiH3SiH2SiH2* + 2.5 H2(g)", "rev-vdW-DF2": -1.07, "r²SCAN+rVV10": -1.11, "optB88-vdW": -1.1, "RPBE": -0.23, "range": "0.88 eV, 100% of their mean size (0.04 eV without RPBE)", "signs": "agree"}, "in_rev-vdW-DF2": {"bonded": "Si to 1 Si", "bonds_to_the_slab_Å": {"Si1–Si(s)": [2.35]}, "own_bonds_Å": {"Si1–H2": 1.5, "Si1–H3": 1.5, "Si1–Si4": 2.35, "Si4–H5": 1.5, "Si4–H6": 1.5, "Si4–Si7": 2.35, "Si7–H8": 1.5, "Si7–H9": 1.5, "Si7–H10": 1.5}, "bader_charge_e": 0.01, "bader_charges_e": {"Si1": 1.31, "Si4": 1.28, "Si7": 1.92}, "work_function_eV": {"clean": 4.63, "with_it": 4.62}, "largest_move_of_a_slab_atom_Å": 0.11, "wavenumbers_cm-1": "36 47 54 74 95 126 155 268 359 369 386 440 477 486 586 619 648 701 843 877 894 899 911 2104 2109 2117 2121 2121 2127 2139", "poses_and_their_eV_above_it_on_the_structures_mesh": [["Si to 1 Si", 0.0], ["Si to 1 Si", 0.06]], "structure_Å": "Si1 0.00 0.00 2.46; H2 1.43 -0.05 2.91; H3 -0.60 1.28 2.96; Si4 -1.23 -1.84 3.24; H5 -0.89 -2.15 4.67; H6 -0.87 -3.04 2.42; Si7 -3.53 -1.35 3.11; H8 -4.35 -2.57 2.84; H9 -3.97 -0.75 4.40; H10 -3.81 -0.35 2.02; Si(s) -0.01 0.02 0.10"}, "run_times": ["a search for a fragment's poses with the learned potential PET-MAD (94 atoms): 412 s on 16 vCPUs (AMD EPYC).", "relaxations with a learned potential, and not DFT (94 atoms): 29 s on one shared H100.", "rev-vdW-DF2 relaxation of a slab, 6 runs (84 to 94 atoms): 26 to 273 s each on 16 vCPUs (AMD EPYC).", "rev-vdW-DF2 single point on a slab, with a search for lower electronic states, 3 runs (84 to 94 atoms): 15 to 298 s each on 16 vCPUs (AMD EPYC).", "r²SCAN+rVV10 single point on a slab, with a search for lower electronic states, 2 runs (84 to 94 atoms): 90 to 207 s each on 16 vCPUs (AMD EPYC).", "optB88-vdW single point on a slab, with a search for lower electronic states, 2 runs (84 to 94 atoms): 30 to 50 s each on 16 vCPUs (AMD EPYC).", "RPBE single point on a slab, with a search for lower electronic states, 2 runs (84 to 94 atoms): 39 to 47 s each on 16 vCPUs (AMD EPYC, Intel Xeon).", "rev-vdW-DF2 force constants of an adsorbate by finite differences in the DFT code, 2 runs (94 atoms): 386 to 442 s each on 16 vCPUs (AMD EPYC)."]}